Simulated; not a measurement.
{"formula": "CaCuScS3", "space_group": "P2_1/m", "property": "relaxed structure and formation energy", "method": {"name": "r²SCAN", "program": "dft", "known_error": "On compounds other than oxides and halides in our tests, it missed measured formation enthalpies by 0.06 eV per atom and volumes by 1.6% on average. Its competing phases and elements may have used any of our builds. Put on one zero, their energies agreed within 0.13 meV per atom in nine of ten, but about one magnetic run in fifty ended in another state."}, "notes": ["The hull is built from a list of measured and predicted phases of these elements, in the same method. Most of those were relaxed by a learned potential and then loosely by DFT, which in a few left the potential's cell as it was.", "In our tests the cohesive energies of 22 transition metals missed by 0.4 eV per atom on average, and a compound carries its elements' errors in proportion.", "A label such as S1 counts that element's sites, in the structure's order.", "r²SCAN puts Cu's and Ag's filled d levels too high, so such a compound's gap is typically 0.6 to 1.1 eV too narrow, and can close."], "caution": "Some of these results are doubtful; see the notes after them.", "values": {"formation_energy_eV_per_atom": -1.811, "energy_above_hull_meV_per_atom": 5, "cohesive_energy_eV_per_atom": 4.96, "band_gap_eV": 0.62, "gap_is_direct": false, "least_direct_gap_eV": 0.66, "density_g_per_cm3": 3.47, "volume_Å3_per_atom": 19.5, "magnetic_order": "none", "dimensions_of_bonding": 3, "is_polar": false, "nearest_neighbours_Å": {"Cu–S": 2.29, "Sc–S": 2.57, "Ca–S": 2.85}, "neighbours": {"Ca": "7 S at 2.85 to 3.06 Å", "Cu": "4 S (1 at 2.29, 2 at 2.34 and 1 at 2.43 Å), 2 Cu at 2.55 Å and 2 Sc at 3.05 Å [CuS₄ tetrahedron, angles 99 to 115°]", "Sc": "6 S (1 at 2.57, 4 at 2.60 and 1 at 2.63 Å) and 2 Cu at 3.05 Å [ScS₆ octahedron, angles 85 to 95°]", "S1": "1 Cu at 2.29 Å, 2 Sc at 2.60 Å and 3 Ca (2 at 2.92 and 1 at 3.06 Å)", "S2": "3 Sc (2 at 2.60 and 1 at 2.63 Å) and 2 Ca at 2.85 Å", "S3": "3 Cu (2 at 2.34 and 1 at 2.43 Å), 1 Sc at 2.57 Å and 2 Ca at 2.94 Å"}, "shortest_distances_of_other_pairs_Å": {"Ca–Cu": 3.21, "Ca–Ca": 3.74, "Sc–Sc": 3.74, "Ca–Sc": 3.89}, "lowest_mixture_of_other_formulas": [{"formula": "CuScS2", "space_group": "P3m1", "share_of_atoms": 0.667, "formation_energy_eV_per_atom": -1.493, "structure_is_from": "the Materials Project"}, {"formula": "CaS", "space_group": "Fm-3m", "share_of_atoms": 0.333, "formation_energy_eV_per_atom": -2.461, "structure_is_from": "the Materials Project"}], "energy_above_that_mixture_meV_per_atom": 5}, "structure": {"cell": {"a": 7.708, "b": 3.739, "c": 8.368, "beta": 104.06}, "sites": [["Ca", "2e", 0.1949, 0.25, 0.2409], ["Cu", "2e", 0.0871, 0.25, 0.5878], ["Sc", "2e", 0.6738, 0.25, 0.1661], ["S", "2e", 0.1019, 0.25, 0.8641], ["S", "2e", 0.5628, 0.25, 0.843], ["S", "2e", 0.764, 0.25, 0.482]], "relaxed_in": "r²SCAN", "before_relaxation": {"source": "a calculated one from the Open Quantum Materials Database", "space_group": "P2_1/m", "cell": {"a": 7.267, "b": 3.731, "c": 8.931, "beta": 105.17}, "sites": [["Ca", "2e", 0.2338, 0.25, 0.2835], ["Cu", "2e", 0.089, 0.25, 0.591], ["Sc", "2e", 0.6865, 0.25, 0.1605], ["S", "2e", 0.0701, 0.25, 0.8434], ["S", "2e", 0.5705, 0.25, 0.8568], ["S", "2e", 0.7385, 0.25, 0.462]]}}, "notes_on_the_results": {"notes": ["DFT reaches this structure both by itself and after a learned potential has taken the relaxation's first steps. No distortion of lower symmetry was looked for, except any that an order of spins or orbitals brings, so the crystal may be unstable against one.", "With a gap as narrow as this crystal's, r²SCAN can put the wrong valley lowest, as it does in Ge.", "The crystal's relaxation moved far from the starting structure.", "Through its 7 S, Ca shares faces with 2 Ca, edges with 2 Ca, 3 Cu and 4 Sc, and corners with 3 Cu and 6 Sc. Through its 4 S, Cu shares edges with 3 Ca, 2 Cu and 2 Sc, and corners with 3 Ca, 2 Cu (Cu–S–Cu 106°) and 1 Sc. Through its 6 S, Sc shares edges with 4 Ca, 2 Cu and 4 Sc, and corners with 6 Ca and 1 Cu.", "The formation energy is relative to fcc Ca, fcc Cu, hcp Sc (ferromagnetic in r²SCAN, unlike the real metal; the moments lower that metal by about 40 meV per Sc atom) and orthorhombic S₈.", "Another structure of this formula, one from OQMD in space group Pnma, lies 4 meV per atom below the crystal, which counts as a tie, and its volume is about 3% smaller.", "No moments survive from a start with parallel spins.", "The band gap is indirect, from Γ to the zone-boundary point k = (0, 0, 0.5). The least direct gap lies at the zone-boundary point k = (0, 0, 0.5). Here k is in the reciprocal axes of the conventional cell."]}, "run_times": {"relaxation_and_ground_state": ["The learned potential PET-MAD, first guess at the structure, which DFT may not use (12 atoms): 10 s on 4 vCPUs (Intel Xeon).", "r²SCAN single point, 5 runs (12 atoms): from 28 s (36 k-points, spin-polarised) to 36 s (168 k-points) on 4 vCPUs (Intel Xeon), summing to 2.6 min.", "r²SCAN relaxation (12 atoms, 80 k-points, 5 steps): 12 s on 16 vCPUs (Intel Xeon).", "r²SCAN relaxation, 2 runs (12 atoms, 36 k-points): 11 s (2 steps) and 40 s (7 steps) on 4 vCPUs (Intel Xeon).", "r²SCAN single point with band energies (12 atoms, 100 k-points, bands at 163 k-points): 12 s on 16 vCPUs (Intel Xeon).", "r²SCAN single point with band energies (12 atoms, 100 k-points, bands at 33 k-points): 35 s on 4 vCPUs (Intel Xeon).", "Together these used 23 vCPU-minutes."]}}